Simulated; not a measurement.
{"formula": "Tl4CdI6", "space_group": "P4/mnc", "property": "dielectric response", "method": {"name": "r²SCAN perturbation theory for the field, and r²SCAN+rVV10 finite displacements for the vibrations, at 0 K", "program": "dft", "known_error": "In our tests against measurements, in r²SCAN, electronic permittivities of main-group and closed-shell compounds were typically 4% too high (65 crystals), and static ones from 20 to 40 were 16% off (20, mostly measured at room temperature)."}, "notes": ["The indices and the reflectance, at normal incidence, hold well below the gap and above the vibrations, and the polarisability is by Clausius and Mossotti's relation. A single permittivity is a mean over directions, and the single index and the reflectance follow from the mean electronic permittivity. The principal indices are listed lowest first, and the birefringence is their spread.", "Tensors have x along a and y in the plane of a and b, and a Born tensor is that of the atom at its site's listed position, with a row for each direction of the field. An element's sites are numbered in the structure's order.", "The listed frequencies are harmonic, at Γ and transverse, with each degenerate set given once. Stability away from Γ wasn't calculated.", "The values leave out spin–orbit coupling.", "The remaining notes are on the crystal's structure and ground state.", "Without spin–orbit coupling, the gap in r²SCAN+rVV10 of a halide of Tl or Pb is typically about 10% too narrow.", "With spin–orbit coupling a gap in r²SCAN+rVV10 is usually too narrow, so it needn't be nearer the real one than the gap without."], "caution": "Some of these results are doubtful; see the notes after them.", "values": {"static_permittivity": 21.3, "electronic_permittivity": 6.11, "ionic_permittivity": 15.2, "refractive_index": 2.47, "principal_refractive_indices": [2.469, 2.469, 2.478], "birefringence": 0.009, "reflectance_below_the_gap": 0.18, "electronic_polarisability_Å3_per_formula_unit": 60.5, "static_permittivity_tensor": [[22.9, 0, 0], [0, 22.9, 0], [0, 0, 18.1]], "electronic_permittivity_tensor": [[6.1, 0, 0], [0, 6.1, 0], [0, 0, 6.14]], "born_charges_e": [{"site": "Tl", "mean": 2.17, "tensor": [[2.18, -0.24, 0.24], [-0.24, 2.18, -0.24], [0.31, -0.31, 2.15]]}, {"site": "Cd", "mean": 2.62, "tensor": [[2.67, -0.03, 0], [0.03, 2.67, 0], [0, 0, 2.52]]}, {"site": "I1", "mean": -1.72, "tensor": [[-1.95, 0.08, 0], [-0.08, -1.95, 0], [0, 0, -1.27]]}, {"site": "I2", "mean": -1.97, "tensor": [[-1.84, 0.19, 0], [0.11, -1.91, 0], [0, 0, -2.15]]}], "infrared_active_frequencies_cm-1": [26, 33, 37, 42, 48, 49, 58, 62, 66, 66, 72, 81, 90, 155], "permittivity_that_each_adds": [0.05, 0.73, 1.34, 4.58, 1.14, 3.0, 1.87, 0.42, 1.38, 0.3, 0.2, 0.03, 0.02, 0.11], "other_optical_frequencies_cm-1": [19, 28, 28, 30, 35, 35, 36, 37, 39, 39, 43, 47, 49, 54, 59, 62, 63, 63, 63, 65, 67, 67, 67, 68, 70, 80, 80, 81, 85, 109, 112, 155], "highest_polar_longitudinal_frequency_cm-1": 160}, "structure": {"cell": {"a": 9.102, "c": 9.706}, "sites": [["Tl", "8g", 0.1457, 0.6457, 0.25], ["Cd", "2a", 0, 0, 0], ["I", "4e", 0, 0, 0.2933], ["I", "8h", 0.1417, 0.3122, 0]], "relaxed_in": "r²SCAN+rVV10", "starting_structure": "a measured one from the Crystallography Open Database"}, "ground_state": {"method": "r²SCAN+rVV10", "program": "dft", "energy_above_hull_meV_per_atom": 0, "magnetic_order": "none"}, "notes_on_the_results": {"notes": ["Of the 15.2 that the ions add to the mean permittivity, 4.58 comes from the vibration at 42 cm⁻¹ (kinetic energy 49% I, 34% Tl and 16% Cd), 3.00 from that at 49 cm⁻¹ (54% I, 26% Tl and 21% Cd) and 1.87 from that at 58 cm⁻¹ (66% I, 19% Cd and 14% Tl). The lowest vibration that adds 0.1 or more is at 33 cm⁻¹ (61% Tl and 36% Cd), and adds 0.73. The polar vibrations' mean frequency, weighted by what each adds and taken over inverse squares, is 46 cm⁻¹.", "The lowest optical vibration's kinetic energy is 88% Tl and 12% I, and the highest one's 64% Cd and 36% I.", "The lowest frequency is too near zero to tell whether the crystal would distort, since for such a vibration a real one under 20 cm⁻¹ can't be told from an imaginary one.", "The structure's symmetry forbids piezoelectricity.", "The remaining notes are on the crystal's structure and ground state.", "The ground state's band edges weren't searched for again with spin–orbit coupling, so its gap with that may be too wide."]}, "run_times": {"this_property": ["r²SCAN+rVV10 finite-difference Γ-point phonons with their ground state (22 atoms, 3×3×3 k-mesh): 2.5 min on 16 vCPUs (AMD EPYC).", "r²SCAN DFPT permittivity and Born charges with their ground state (22 atoms, 3×3×3 k-mesh, further k-points of its own for the field's response): 59 s on 16 vCPUs (AMD EPYC).", "Together these used 56 vCPU-minutes."]}}